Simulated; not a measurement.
{"film": "amorphous SiOₓ with x = 1.5", "guest": "Na", "charge": "+1", "method": "Plane-wave PAW DFT in our DFT code, at Γ, in fixed periodic cells with one added atom of the guest. Many starts were proposed by a learned potential, and r²SCAN found every structure here, with a cutoff of 330 eV, coarse grids and a held total spin. Energies are single points at those structures, with a free spin and the program's search for lower electronic states, in r²SCAN, r²SCAN+rVV10 and PBEsol at 570 eV, and in HSE06 and DD-PBE0 at 510 eV. (The cutoffs are smooth, and the program's warnings quote their upper ends, 10% higher.) Another method may prefer another site, spin or path than r²SCAN's. DD-PBE0 is PBE0 with 1/ε∞ of exact exchange, here 0.39. A full shell with a wide gap was tested for a magnetic state only in r²SCAN. There is no spin–orbit coupling, and no thermal or zero-point term. A cell's highest filled and lowest empty Kohn–Sham levels are given where they lie at the guest, shifted for its images, which can put them outside the gap.", "cells": "The film is modelled by 5 periodic cells, with no surface, which were chosen from 12 for a low energy and a wide gap. Each was built from chosen groups, with no dangling bond, by Wooten, Winer and Weaire's bond switching on our own rough springs, at a chosen 2.2 g/cm³, so its chemistry is assumed, and a deposited film has more defects. The learned potential PET-MAD-S 1.6 then relaxed each, with or without a brief anneal, and kept whichever of 60 or more local disturbances lowered it, and r²SCAN+rVV10 relaxed it to zero stress. This record uses 2 of them.", "check_against_measurements": "This film and charge haven't been checked. In the method's main check, which it missed, singly charged ions' barriers in SiO₂ and As₂Se₃ were about a quarter too low. Six looser comparisons were from 56% too low to 31% too high, and four disputed or doubtful measurements were missed by factors of 2 to 9.", "known_errors": "Cells' barriers scatter by a median 21% of their mean. A missed chain leaves a barrier too high, and a missed site too low. Searched twice as hard from another seed, 11 barriers under 2.8 eV moved by a mean of 7% (37% at worst). Higher ones are usually too high: 11 moved by a mean of 12% (39% at worst), mostly downwards. The RPA, at r²SCAN's structures, differed from 113 full shells' barriers by a mean of 4%, and VASP's r²SCAN from 14 barriers by 1%. In cells four times as large, 9 barriers at charge +1 moved by a mean of 1.4%, and 3 other saddles weren't found again. Real films have rarer and deeper traps, and other defects, than a few small cells do.", "film_alone": {"atoms_in_a_cell": {"Si": 44, "O": 66}, "density_g_per_cm3": 2.22, "r²SCAN_permittivity_at_Γ_as_a_median_of_three_cells": {"static": 4.45, "optical": 2.58}, "gap_at_Γ_eV": {"r²SCAN": 3.25, "r²SCAN+rVV10": 3.2, "PBEsol": 2.83, "HSE06": 4.02, "DD-PBE0": 5.84}}, "definitions": "A cell's barrier is the highest top on the lowest chain of hops found that takes the guest from its lowest site to a site at least 10 Å away, and counts from the lowest site. The search, in r²SCAN, pulled the guest from the low sites in many directions, ran elastic bands between some of them, converged the saddles that mattered, and relaxed to both sides of each. The other methods were run only at the first site and r²SCAN's one or two highest tops, so they can miss their own highest. It's that atom's own barrier, with no field and no other defect. The charge is the whole cell's, and the barrier has no correction for its images. The film's strain energy is that of its atoms as they stand, with the guest taken away, over the untouched film. Its lasting change compares the last site with the first, each emptied and relaxed. Two of the film's atoms count as bonded up to 0.33 Å over their covalent radii's sum, unless both are Si, Ge, B or P and they share two or more N, O or C neighbours. A bond is listed as broken or made only if their distance also changes by over 0.5 Å, and a metal's contacts with metals, Si or Ge aren't listed.", "this_charge's_mean_energy_over_the_stablest_at_mid-gap_eV": {"r²SCAN": 0.0, "HSE06": 0.0}, "mean_barrier_eV": {"r²SCAN": 0.43, "r²SCAN+rVV10": 0.43, "PBEsol": 0.43, "HSE06": 0.43, "DD-PBE0": 0.41}, "methods_spread_percent_of_r²SCAN's": 5, "methods_agree_on_the_cells'_order": true, "rates": {"about": "log₁₀ of the rate a second of such a move, from each method's mean barrier, with an assumed prefactor of 10¹³ a second, no field, and the film and the charge unchanged. An error of 0.2 eV is 1.5 powers of ten at 400 °C.", "100 °C": {"r²SCAN": 7.2, "r²SCAN+rVV10": 7.2, "PBEsol": 7.2, "HSE06": 7.2, "DD-PBE0": 7.5, "r²SCAN's_slowest_and_fastest_cells": [6.6, 7.7]}, "400 °C": {"r²SCAN": 9.8, "r²SCAN+rVV10": 9.8, "PBEsol": 9.8, "HSE06": 9.8, "DD-PBE0": 9.9, "r²SCAN's_slowest_and_fastest_cells": [9.5, 10.0]}}, "by_cell": {"cell 1": {"search": "151 pulls and 5 bands met 22 sites and 15 converged saddles, in 4,076 force calls, of which the last 3,565 gained little or nothing.", "barrier_eV": {"r²SCAN": 0.47, "r²SCAN+rVV10": 0.48, "PBEsol": 0.47, "HSE06": 0.44, "DD-PBE0": 0.42, "RPA on r²SCAN's orbitals, at Γ only, with a screening cutoff of 400 eV": 0.44}, "r²SCAN": {"lowest_site": {"film's_bonds_changed": "none", "neighbours_Å": "O 2.37, O 2.40, O 2.44, O 2.45, O 2.81", "cell's_moment_μB": 0, "film's_strain_energy_eV": 0.36, "atoms_within_3.6_Å_of_the_guest_xyz": "O -0.35 1.10 2.07; O 2.30 -0.43 0.50; O -0.40 -2.24 -0.87; O -0.02 2.24 -0.99; O -2.04 -1.66 0.96; O 0.65 0.65 -2.82; O -2.14 2.19 0.55; Si -2.01 1.36 1.95; Si 1.03 -2.59 -1.62; Si -1.55 -2.92 0.07; Si 0.88 2.19 -2.35; Si 2.87 -1.67 -0.49; Si -1.17 3.19 -0.28"}, "highest_top": {"distance_from_the_lowest_site_Å": 9.7, "film's_bonds_changed_since_then": "none", "neighbours_Å": "O 2.19, O 2.21, O 2.27, O 2.51, Si 3.21", "cell's_moment_μB": 0, "film's_strain_energy_eV": 0.43, "atoms_within_3.6_Å_of_the_guest_xyz": "O 1.46 -0.20 1.63; O -0.67 -2.04 -0.52; O -1.05 1.92 -0.58; O -0.22 1.72 1.82; Si -1.10 -1.67 -2.08; Si 0.89 0.91 2.68; Si -0.66 2.84 0.73; Si 0.14 -0.04 -3.20; O 2.68 -1.86 0.02; O -0.02 1.54 -2.94; Si 2.72 -1.22 1.51; O -0.39 -2.80 1.92; Si -1.05 2.48 -2.13; Si -0.70 -3.38 0.44"}, "hops": [{"top_eV": 0.4, "neighbours_at_the_top_Å": "O 2.34, O 2.44, O 2.75", "next_site_eV": 0.19, "neighbours_there_Å": "O 2.45, O 2.51, O 2.67, O 2.69, O 2.74", "guest_moves_Å": 4.3, "film's_largest_move_Å": 0.2}, {"top_eV": 0.43, "neighbours_at_the_top_Å": "O 2.25, O 2.42, O 2.46, O 2.76, O 2.77, O 2.83", "next_site_eV": 0.25, "neighbours_there_Å": "O 2.43, O 2.44, O 2.54, O 2.80", "guest_moves_Å": 6.0, "film's_largest_move_Å": 0.2, "lesser_sites_passed": 2}, {"top_eV": 0.47, "neighbours_at_the_top_Å": "O 2.19, O 2.21, O 2.27, O 2.51, Si 3.21", "next_site_eV": 0.14, "neighbours_there_Å": "O 2.33, O 2.44, O 2.65, O 2.69", "guest_moves_Å": 6.7, "film's_largest_move_Å": 0.2, "lesser_sites_passed": 2}], "film's_bonds_changed_at_the_end": "none", "lasting_change_in_the_film_eV": 0.0}}, "cell 2": {"search": "157 pulls and 8 bands met 25 sites and 12 converged saddles, in 4,515 force calls, of which the last 3,688 gained little or nothing.", "barrier_eV": {"r²SCAN": 0.4, "r²SCAN+rVV10": 0.38, "PBEsol": 0.38, "HSE06": 0.42, "DD-PBE0": 0.4}, "r²SCAN": {"lowest_site": {"film's_bonds_changed": "none", "neighbours_Å": "O 2.56, O 2.57, O 2.60, O 2.62, O 2.69", "cell's_moment_μB": 0, "film's_strain_energy_eV": 0.39, "atoms_within_3.6_Å_of_the_guest_xyz": "O 0.78 -2.12 1.20; O -0.71 -2.31 -0.86; O 1.63 2.02 0.21; O -0.11 -0.54 -2.56; O -0.77 2.50 -0.62; Si 0.78 3.03 -0.78; Si 0.13 -3.24 0.18; Si -0.69 -2.05 -2.47"}, "highest_top": {"distance_from_the_lowest_site_Å": 11.1, "film's_bonds_changed_since_then": "none", "neighbours_Å": "O 2.28, O 2.39, O 2.41, O 2.54, O 2.69, O 2.88", "cell's_moment_μB": 0, "film's_strain_energy_eV": 0.47, "atoms_within_3.6_Å_of_the_guest_xyz": "O -0.92 -0.34 -2.06; O 0.18 -1.96 1.35; O 0.35 2.24 0.81; O 0.85 0.25 2.38; O -0.70 2.14 -1.48; O -1.44 -2.41 -0.65; Si 1.41 1.70 1.92; Si -0.11 -3.00 0.11; Si -0.75 1.14 -2.73; O 1.15 -2.71 -0.90; Si 0.37 -1.26 2.81; Si -0.53 3.16 -0.23; Si -1.59 -1.85 -2.18; O 2.82 1.44 1.19"}, "hops": [{"top_eV": 0.18, "neighbours_at_the_top_Å": "O 2.54, O 2.61, O 2.64, O 2.74", "next_site_eV": 0.11, "neighbours_there_Å": "O 2.43, O 2.48, O 2.55, O 2.65, O 2.77", "guest_moves_Å": 4.7, "film's_largest_move_Å": 0.3, "lesser_sites_passed": 2}, {"top_eV": 0.24, "neighbours_at_the_top_Å": "O 2.30, O 2.39, O 2.86", "next_site_eV": 0.03, "neighbours_there_Å": "O 2.42, O 2.46, O 2.52, O 2.61", "guest_moves_Å": 3.1, "film's_largest_move_Å": 0.3}, {"top_eV": 0.4, "neighbours_at_the_top_Å": "O 2.28, O 2.39, O 2.41, O 2.54, O 2.69, O 2.88", "next_site_eV": 0.26, "neighbours_there_Å": "O 2.39, O 2.52, O 2.59, O 2.72, O 2.87", "guest_moves_Å": 4.8, "film's_largest_move_Å": 0.2, "lesser_sites_passed": 1}], "film's_bonds_changed_at_the_end": "none", "lasting_change_in_the_film_eV": 0.0}}}, "run_times": ["further relaxations at one charge, in r²SCAN at the searches' cutoff, in our DFT code, 2 runs (111 atoms): 1,127 to 1,395 s each on 8 vCPUs (AMD EPYC).", "a stretch of the search for hops, in r²SCAN at the searches' cutoff, in our DFT code, 4 runs (111 atoms): 1,910 to 7,293 s each on 8 vCPUs (AMD EPYC, Intel Xeon).", "single points in r²SCAN, with the search for lower states, in our DFT code, 4 runs (110 to 111 atoms): 81 to 188 s each on 8 vCPUs (AMD EPYC).", "single points in r²SCAN, then r²SCAN+rVV10, then PBEsol, with the search for lower states, in our DFT code, 6 runs (111 atoms): 53 to 96 s each on 8 vCPUs (AMD EPYC).", "single points in HSE06, then DD-PBE0, with the search for lower states, in our DFT code, 6 runs (111 atoms): 12 to 19 s each on one H200.", "relaxations of the film with the guest taken out, in r²SCAN at the searches' cutoff, in our DFT code, 2 runs (110 atoms): 115 to 192 s each on 4 vCPUs (AMD EPYC, Intel Xeon).", "single point with r²SCAN, then the RPA, in our DFT code, 3 runs (111 atoms): 46 to 52 s each on one H200."]}